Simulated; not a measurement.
{"formula": "Ba5BiP2", "space_group": "I4/mcm", "property": "magnetic moments under pressure", "method": {"name": "r²SCAN+rVV10, from cells of slightly less and more volume with the shape and atoms relaxed, at 0 K", "program": "dft", "known_error": "In our tests of r²SCAN on three strongly magnetic metals, the net moment's fall with pressure was within 12% of the measured one in two of them, but three times too small in YFe₂, and in 29 crystals whose d ln m/d ln V was 1 or more, another meta-GGA found no magnetic order in half, and typically differed by a factor of two in the rest."}, "notes": ["The values leave out spin–orbit coupling."], "caution": "The crystal's structure or ground state is in some doubt; see the notes after the results.", "structure": {"cell": {"a": 8.902, "c": 15.401}, "sites": [["Ba", "4c", 0, 0, 0], ["Ba", "16l", 0.1506, 0.6506, 0.1313], ["Bi", "4a", 0, 0, 0.25], ["P", "8h", 0.3428, 0.8428, 0]], "relaxed_in": "r²SCAN+rVV10", "starting_structure": "a guess, made by putting other elements into another crystal's structure, and relaxing or resizing it with learned potentials"}, "values": {"log_moment_slope_with_log_volume": 0.12, "hydrostatic_bulk_modulus_GPa": 29.1}, "ground_state": {"method": "r²SCAN+rVV10", "program": "dft", "energy_above_hull_meV_per_atom": 0, "magnetic_order": "ferromagnetic", "kind_of_order_is_decided_in_this_method": false}, "notes_on_the_results": {"notes": ["With 2% less and more volume (steps of 0.02 in ln V), and the shape and atoms relaxed, in the same magnetic order, the pressure changes by +0.60 and −0.56 GPa, which is a bulk modulus of 29.1 GPa. Each 1% of volume changes a by 0.29% and c by 0.42%.", "The integral of the spin density's size, which is 0.13 μB per atom, changes by −0.26% when squeezed and by +0.21% when stretched, so d ln m/d ln V is 0.12. The net moment changes by −0.003 and +0.003 μB per formula unit.", "The remaining notes are on the crystal's structure and ground state.", "The magnetic order is undecided, since a rougher run with opposed spins, which are slight within the atomic spheres, ended near or below parallel spins and wasn't followed up. DFT often gives a metal weak moments that the real one lacks, so this one's may not be real.", "The ground state's bands, in r²SCAN+rVV10, touch or overlap only slightly, and that functional can close a real gap."]}, "run_times": {"this_property": ["r²SCAN+rVV10 relaxation in a fixed cell, 5 runs (16 atoms, 144 k-points, spin-polarised): from 20 s (1 step) to 46 s (4 steps) on 16 vCPUs (AMD EPYC), summing to 2.8 min."]}}